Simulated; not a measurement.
{"formula": "Cs2ZrBr4F2", "space_group": "C2/m", "property": "spin–orbit splittings at the band edges", "method": {"name": "r²SCAN with spin–orbit coupling", "program": "dft", "known_error": "In our tests on 11 semiconductors with no atom heavier than tellurium, r²SCAN's split-off energies were typically 5% under the measured ones (in Carrier and Wei, arXiv:cond-mat/0403409), while its gaps are usually too narrow, and its spin splittings have had only one test against measurement (Sakano et al., arXiv:1205.3005)."}, "notes": ["The bands, and so the gap, were made self-consistent with spin–orbit coupling, with no atom moved.", "The crystal has an inversion, which with time reversal keeps every level twofold, so no band's spins are split.", "Coordinates of k are in the reciprocal axes of the conventional cell.", "The remaining notes are on the crystal's structure and ground state.", "The gap of a halide in r²SCAN+rVV10 is typically 25 to 35% too narrow, by our tests."], "structure": {"cell": {"a": 12.199, "b": 7.651, "c": 6.069, "beta": 103.2}, "sites": [["Cs", "4i", 0.3277, 0, 0.6636], ["Zr", "2a", 0, 0, 0], ["Br", "8j", 0.0969, 0.2476, 0.8036], ["F", "4i", 0.1319, 0, 0.2588]], "relaxed_in": "r²SCAN+rVV10", "starting_structure": "a calculated one from the Alexandria database"}, "values": {"r²SCAN_gap_without_the_coupling_eV": 3.36, "r²SCAN_gap_with_the_coupling_eV": 3.34, "valence_top_at": "near k = (0.02, 0.01, 0.49)", "conduction_bottom_at": "near k = (0.46, 0.01, 0.13)", "valence_spin_splitting_meV": 0, "valence_spin_splitting_coefficient_α_eV_Å": 0, "conduction_spin_splitting_meV": 0, "conduction_spin_splitting_coefficient_α_eV_Å": 0}, "ground_state": {"method": "r²SCAN+rVV10", "program": "dft", "energy_above_hull_meV_per_atom": 55, "magnetic_order": "none"}, "notes_on_the_results": {"notes": ["Without the coupling, neither edge is a threefold level that lies clear of the other bands, so no split-off energy is given."]}, "run_times": {"this_property": ["r²SCAN single point, 2 runs (9 atoms): 10 s (36 k-points) and 19 s (147 k-points) on 4 vCPUs (Intel Xeon).", "r²SCAN single point with band energies, 2 runs (9 atoms, 36 k-points): 9 s (bands at 26 k-points) and 33 s (bands at 84 k-points) on 4 vCPUs.", "r²SCAN+SOC single point with band energies (9 atoms, 36 k-points, with a search for the band edges over many further k-points): 12 s on 16 vCPUs (Intel Xeon).", "Together these used 7.9 vCPU-minutes."]}}